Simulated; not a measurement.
{"formula": "Ni3(BO3)2", "space_group": "Pnnm", "property": "band gap", "method": {"name": "HSE06, without phonons or spin–orbit coupling", "program": "dft", "known_error": "In our tests on 44 magnetic insulators of 3d metals, HSE06 missed the measured gap, mostly an edge of absorption, by 0.7 eV on average, and was usually too wide."}, "notes": ["Whether the gap is direct is judged in the zone of the magnetic cell, which is twice as large as the crystal's primitive cell and folds its bands.", "Excitations within a partly filled d shell can absorb light far below this gap.", "The remaining notes are on the crystal's structure and ground state.", "r²SCAN+U can choose the wrong magnetic order, or give one to a crystal that really has none."], "structure": {"cell": {"a": 4.467, "b": 5.408, "c": 8.312}, "sites": [["Ni", "2a", 0, 0, 0], ["Ni", "4f", 0, 0.5, 0.1838], ["B", "4g", 0.4577, 0.254, 0], ["O", "4g", 0.2468, 0.6763, 0], ["O", "8h", 0.2007, 0.702, 0.3598]], "relaxed_in": "r²SCAN+U (U = 2.4 eV on Ni)", "starting_structure": "a measured one from the Crystallography Open Database"}, "values": {"band_gap_eV": 4.9, "gap_type": "indirect", "least_direct_gap_eV": 5.0, "sizes_of_the_largest_moments_within_atomic_spheres_μB": {"Ni": 1.73}}, "ground_state": {"method": "r²SCAN+U", "program": "dft", "energy_above_hull_meV_per_atom": 0, "band_gap_eV": 3.68, "magnetic_order": "antiferromagnetic"}, "run_times": {"this_property": ["HSE06 single point with band energies (44 atoms, 24 k-points, bands at 2 k-points, spin-polarised): 6.3 min on 32 vCPUs (Intel Xeon)."]}}